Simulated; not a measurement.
{"formula": "CuV2Se2S2", "space_group": "F-43m", "property": "relaxed structure and formation energy", "method": {"name": "r²SCAN", "program": "dft", "known_error": "On magnetic metals in our tests, it missed measured formation enthalpies by 0.08 eV per atom and volumes by 2% on average. Its competing phases and elements may have used any of our builds. Put on one zero, their energies agreed within 0.13 meV per atom in nine of ten, but about one magnetic run in fifty ended in another state."}, "notes": ["A learned potential took the relaxation's first steps, and DFT finished it. No distortion of lower symmetry was looked for, except any that an order of spins or orbitals brings, so the crystal may be unstable against one.", "The hull is built from a list of measured and predicted phases of these elements, in the same method. Most of those were relaxed by a learned potential and then loosely by DFT, which in a few left the potential's cell as it was.", "In our tests the cohesive energies of 22 transition metals missed by 0.4 eV per atom on average, and a compound carries its elements' errors in proportion.", "A label such as Cu1 counts that element's sites, in the structure's order.", "The formation energy is relative to fcc Cu, bcc V, trigonal Se and orthorhombic S₈.", "Our list of phases has no other structure of this formula, so none was compared.", "Without a U, r²SCAN can turn an insulating sulfide or selenide with moments into a metal, as r²SCAN did GaV₄S₈ in our tests, though most such metals had no gap in HSE06 either.", "r²SCAN can give a metal moments that are too large, or that the real one lacks, and can choose the wrong order."], "caution": "Some of these results are doubtful; see the notes after them.", "values": {"formation_energy_eV_per_atom": -0.915, "energy_above_hull_meV_per_atom": 19, "cohesive_energy_eV_per_atom": 4.37, "band_gap_eV": 0.0, "states_at_fermi_level_per_eV_per_atom": 0.21, "unenhanced_sommerfeld_coefficient_mJ_per_K2_per_mol_of_atoms": 0.5, "density_g_per_cm3": 5.01, "volume_Å3_per_atom": 18.34, "magnetic_order": "ferromagnetic", "kind_of_order_is_decided_in_this_method": true, "net_moment_μB_per_formula_unit": 3.06, "dimensions_of_bonding": 3, "is_polar": false, "nearest_neighbours_Å": {"Cu–S": 2.24, "Cu–Se": 2.34, "V–S": 2.36}, "neighbours": {"Cu1": "4 Se at 2.34 Å [CuSe₄ tetrahedron]", "Cu2": "4 S at 2.24 Å [CuS₄ tetrahedron]", "V": "3 S at 2.36 Å, 3 Se at 2.59 Å and 3 V at 3.18 Å [VS₃Se₃ octahedron, angles 79 to 95°]", "Se": "1 Cu at 2.34 Å and 3 V at 2.59 Å", "S": "1 Cu at 2.24 Å and 3 V at 2.36 Å"}, "lowest_mixture_of_other_formulas": [{"formula": "V3S4", "space_group": "C2/m", "share_of_atoms": 0.5, "formation_energy_eV_per_atom": -1.304, "structure_is_from": "the Materials Project"}, {"formula": "Cu3VSe4", "space_group": "P-43m", "share_of_atoms": 0.381, "formation_energy_eV_per_atom": -0.576, "structure_is_from": "the Materials Project"}, {"formula": "V2Se9", "space_group": "C2/c", "share_of_atoms": 0.108, "formation_energy_eV_per_atom": -0.478, "structure_is_from": "the Materials Project"}, {"formula": "V5Se8", "space_group": "C2/m", "share_of_atoms": 0.011, "formation_energy_eV_per_atom": -0.98, "structure_is_from": "the Materials Project"}], "energy_above_that_mixture_meV_per_atom": 19}, "structure": {"cell": {"a": 10.09}, "sites": [["Cu", "4a", 0, 0, 0], ["Cu", "4c", 0.25, 0.25, 0.25], ["V", "16e", 0.6114, 0.6114, 0.6114], ["Se", "16e", 0.8659, 0.8659, 0.8659], ["S", "16e", 0.3782, 0.3782, 0.3782]], "relaxed_in": "r²SCAN", "before_relaxation": {"source": "a calculated one, made by putting other elements into a structure from the Materials Project or the Crystallography Open Database and relaxing it with the learned potential PET-OMat", "space_group": "F-43m", "cell": {"a": 10.036}, "sites": [["Cu", "4a", 0, 0, 0], ["Cu", "4c", 0.25, 0.25, 0.25], ["V", "16e", 0.6063, 0.6063, 0.6063], ["Se", "16e", 0.8644, 0.8644, 0.8644], ["S", "16e", 0.3773, 0.3773, 0.3773]]}}, "notes_on_the_results": {"notes": ["The states at the Fermi level are averaged over about 0.1 eV. Its bands overlap so little that this average may be what gives it most of them, so they and the Sommerfeld coefficient are only rough.", "Through its 4 Se, Cu1 shares corners with 12 V. Through its 4 S, Cu2 shares corners with 12 V. Through its 3 Se and 3 S, V shares edges with 6 V, and corners with 6 Cu.", "It has no gap, as the valence and conduction bands overlap, by at least 0.14 eV."]}, "run_times": {"relaxation_and_ground_state": ["The learned potential PET-OMat, first guess at the structure, which DFT may not use (14 atoms): 10 s on 4 vCPUs (Intel Xeon).", "r²SCAN single point, 10 runs: from 15 s (14 atoms, 6×6×6 k-mesh, spin-polarised, light settings) to 3.1 min (28 atoms, 108 k-points, spin-polarised, light settings) on 4 vCPUs, summing to 15 min.", "r²SCAN relaxation (14 atoms, 6×6×6 k-mesh, spin-polarised, 6 steps): 2.0 min on 4 vCPUs (AMD EPYC 7R43).", "r²SCAN relaxation (28 atoms, 108 k-points, spin-polarised, 4 steps): 25 s on 16 vCPUs (AMD EPYC).", "r²SCAN single point with band energies, 4 runs (14 atoms, 7×7×7 k-mesh, spin-polarised): from 24 s (bands at 2 k-points) to 91 s (bands at 132 k-points) on 4 vCPUs, summing to 3.5 min.", "Together these used 87 vCPU-minutes."]}}